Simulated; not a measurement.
{"formula": "C14H10N2O4PtS4", "space_group": "P-1", "property": "band gap under pressure", "method": {"name": "r²SCAN+rVV10, from cells of slightly less and more volume with the shape and atoms relaxed, at 0 K", "program": "dft", "known_error": "In our tests of r²SCAN on nine mostly stiff crystals without moments, the gap's dE/d ln V was on average 1.0 eV from the measured one and its dE/dP 7 meV per GPa, though a soft crystal's error per GPa can be many times that."}, "notes": ["Its molecules, chains or layers are only weakly bound to one another, so the modulus, and any slope per GPa, is rough.", "The slopes leave out spin–orbit coupling, which can change them."], "caution": "Some of these results are doubtful; see the notes after them.", "values": {"gap_slope_with_pressure_meV_per_GPa": 22.4, "gap_slope_with_log_volume_eV": -0.36, "least_direct_gap_slope_with_log_volume_eV": 0.08, "hydrostatic_bulk_modulus_GPa": 16.2}, "structure": {"cell": {"a": 7.104, "b": 8.093, "c": 8.235, "alpha": 83.3, "beta": 68.8, "gamma": 63.22}, "sites": [["N", "2i", 0.0165, 0.6821, 0.3689], ["H", "2i", 0.1005, 0.4803, 0.7004], ["H", "2i", 0.1351, 0.2507, 0.5285], ["H", "2i", 0.1444, 0.8409, 0.4304], ["H", "2i", 0.2415, 0.3768, 0.037], ["H", "2i", 0.4942, 0.7161, 0.1769], ["Pt", "1a", 0, 0, 0], ["C", "2i", 0.0386, 0.555, 0.2638], ["C", "2i", 0.1766, 0.7376, 0.339], ["C", "2i", 0.2294, 0.4791, 0.1188], ["C", "2i", 0.371, 0.6656, 0.1957], ["C", "2i", 0.3996, 0.5362, 0.0797], ["C", "2i", 0.4306, 0.7896, 0.6525], ["C", "2i", 0.4895, 0.9253, 0.7167], ["O", "2i", 0.3267, 0.0751, 0.3659], ["O", "2i", 0.4287, 0.314, 0.475], ["S", "2i", 0.1704, 0.7919, 0.7632], ["S", "2i", 0.3008, 0.0675, 0.8993]], "relaxed_in": "r²SCAN+rVV10", "starting_structure": "a measured one from the Crystallography Open Database"}, "ground_state": {"method": "r²SCAN+rVV10", "program": "dft", "energy_above_hull_meV_per_atom": 223, "band_gap_eV": 0.92, "band_gap_with_spin_orbit_eV": 0.83, "magnetic_order": "none"}, "notes_on_the_results": {"notes": ["With 2% less and more volume (steps of 0.02 in ln V), and the shape and atoms relaxed, the pressure changes by +0.35 and −0.30 GPa, which is a bulk modulus of 16.2 GPa. Each 1% of volume changes a by 0.43%, b by 0.29% and c by 0.41%, and the angles too.", "The r²SCAN+rVV10 gap changes by +7 meV when squeezed and by −8 meV when stretched, so dE/d ln V is −0.36 eV and dE/dP is 22.4 meV per GPa.", "The least direct gap changes by −3 meV when squeezed and by +1 meV when stretched, so its dE/d ln V is 0.08 eV and its dE/dP is −4.8 meV per GPa. The two sides differ, so that slope is rough.", "A slope of under 1 eV in the volume is within the method's error, so even its sign is unsure.", "The remaining notes are on the crystal's structure and ground state.", "In our tests on crystals of molecules, so narrow a gap in r²SCAN+rVV10 was typically 25 to 40% narrower than HSE06's."]}, "run_times": {"this_property": ["r²SCAN+rVV10 relaxation in a fixed cell, 11 runs (35 atoms, 120 k-points): from 28 s (1 step) to 1.9 min (9 steps) on 16 vCPUs (Intel Xeon), summing to 14 min.", "r²SCAN+rVV10 single point with band energies, 3 runs (35 atoms): from 21 s (75 k-points, bands at 78 k-points) to 31 s (80 k-points, bands at 50 k-points) on 16 vCPUs (Intel Xeon), summing to 78 s.", "Together these used 4.0 vCPU-hours."]}}